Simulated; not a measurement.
{"formula": "Sr2Pt4SnSb3", "space_group": "P-4m2", "property": "electric field gradients and quadrupole couplings", "method": {"name": "r²SCAN", "program": "dft", "known_error": "In our tests on 74 crystals, 83 quadrupole couplings of various elements lay typically 10% from the measured ones, and within 25% four times in five, though small ones can be far off."}, "notes": ["Spin–orbit coupling is left out, which can move the gradients at and beside Pt, Sn and Sb. In our tests it moved some heavy elements' by next to nothing, and Bi's in Bi₂Se₃ by over half."], "caution": "Some of these results are doubtful; see the notes after them.", "values": {"sites": null}, "structure": {"cell": {"a": 4.673, "c": 10.641}, "sites": [["Sr", "2g", 0, 0.5, 0.2413], ["Pt", "1a", 0, 0, 0], ["Pt", "1b", 0.5, 0.5, 0], ["Pt", "2g", 0, 0.5, 0.6261], ["Sn", "1c", 0.5, 0.5, 0.5], ["Sb", "1d", 0, 0, 0.5], ["Sb", "2g", 0, 0.5, 0.8741]], "relaxed_in": "r²SCAN", "starting_structure": "a calculated one from the Alexandria database"}, "ground_state": {"method": "r²SCAN", "program": "dft", "energy_above_hull_meV_per_atom": 17, "magnetic_order": "none"}, "notes_on_the_results": {"notes": ["The gradients are for atoms at rest. Vzz is the tensor's principal value of largest size, in 10²¹ V/m², and η its asymmetry. A site's number counts its element's sites in the structure's order. None is given as a value, since a gradient at Pt didn't settle.", "The gradient at Pt1 didn't settle, since its Vzz of about +1.34 changes by 0.40 on a coarser mesh of k-points.", "At Pt2, Vzz = +0.61 along c and η = 0. A coarser mesh of k-points changes it by 19%.", "At Pt3, Vzz = −3.45 along c (towards a neighbouring Sb) and η = 0.29. A coarser mesh of k-points changes it by 6%.", "By Löwdin's projections, Pt2's d orbitals hold 9.15 electrons, and dxy + dx²−y² − (dxz + dyz)/2 − dz² is 0.00, with z along the axis of Vzz; Pt3's d orbitals hold 9.09 electrons, and dxy + dx²−y² − (dxz + dyz)/2 − dz² is −0.05, with z along the axis of Vzz. These counts move charge from anions to cations, so they compare only between sites with like neighbours, and to about 0.03 electron. A positive imbalance makes Vzz more positive, but uneven p orbitals, which aren't counted, often outweigh it.", "Vzz at other sites: Sr −0.91 (with η = 0.83, so of unsure sign), Sn −13.9, Sb1 −13.8, Sb2 −1.65.", "At another element's site that isn't called unsure, a coarser mesh of k-points may change the gradient by up to a quarter, or by 0.04 × 10²¹ V/m² where it is small."]}, "run_times": {"this_property": ["r²SCAN single point with electric field gradients (10 atoms, 1,690 k-points, 800 eV cutoff): 78 s on 16 vCPUs (AMD EPYC).", "r²SCAN single point with electric field gradients (10 atoms, 784 k-points, 800 eV cutoff): 2.5 min on 4 vCPUs (AMD EPYC).", "r²SCAN single point (10 atoms, 384 k-points): 40 s on 4 vCPUs (AMD EPYC).", "Together these used 33 vCPU-minutes."]}}